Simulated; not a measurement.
{"material": "amorphous SiO₂/largely crystalline HfO₂ with an oxide layer of 75% Zr and 25% Na", "family": "dipole layers between amorphous silica and largely crystalline hafnia", "design": {"dopant": "Zr", "codopant": "Na", "share": 25}, "added_cations_1e14_per_cm2": {"Na": 1.81, "Zr": 5.44}, "method": "Learned potentials made this structure. NEP89 quenched the two films, and PET-MAD relaxed them, and then, with every mass set to 25 u, melted the middle of the stack at 5000 K, held it at 3200 K for 4.5 ps, cooled it to 1400 K in 9 ps and then to 100 K, and relaxed it. r²SCAN at 500 eV (PAW, Γ point, dipole correction) then relaxed it for up to 12 steps, towards 0.12 eV/Å. Atoms tagged 0 stayed where the potentials put them, and those tagged 2 moved as one body. The undoped stacks' and crystalline oxides' values were calculated beforehand in the DFT code, with the same PAW files. A threshold shift is the vacuum step of a blank, which is the same stack with a layer of HfO₂, less this stack's.", "check_against_measurements": "This method missed its check: for six elements, differences between mean shifts were 0.32 V off, where 0.25 was allowed and predicting no change gives 0.44. That supports a large change's direction, and not its size. The other quantities are unchecked. No measured shift was compared for Na. No measured shift was compared for Zr.", "limits": "There is no silicon channel, gate metal or fixed charge, and the layer was put at the interface by hand. The potentials have no explicit long-range electrostatics. PET-MAD's energies favour large dipoles more than r²SCAN's do, so it probably exaggerates differences between layers. The slab's free faces can set its gap. The melt's height is fixed by an assumed volume for each oxide, which the added thickness mostly repeats.", "note": "This is one small glass. Its step scatters from glass to glass by 0.6 to 1.2 V, depending on the layer, so only the mean of many is a prediction. A state's shares are as the DFT code divides it among the atoms, and another division would give other shares.", "zero_of_the_shifts": "The blank only adds HfO₂ to HfO₂, which should shift nothing, yet its vacuum step lies 0.26 ± 0.05 V from that of the stack with no layer, for an unknown cause. So the zero of these shifts is unsure by about that much, and those from the blank were mostly more negative than the measured ones.", "threshold_shift_of_all_cells_V": {"mean": -0.462, "standard_error": 0.076, "cells": 128, "mean_from_the_stack_with_no_layer": -0.198}, "r2SCAN": {"vacuum_step_hafnia_less_silica_eV": -0.295, "slab_gap_eV": 4.156, "highest_filled_state_shares": {"O": 0.95, "Si": 0.0, "Hf": 0.05, "Zr": 0.0, "Na": 0.0}, "lowest_empty_state_shares": {"O": 0.32, "Si": 0.04, "Hf": 0.01, "Zr": 0.62, "Na": 0.0}, "threshold_shift_V": -1.349, "largest_force_left_eV_per_angstrom": 0.113, "dopants": {"Na": {"effective_coordination_number": 4.19, "oxygen_bond_angstrom": 2.296, "share_of_its_oxygens_on_Si": 0.8, "share_of_its_oxygens_on_Hf": 0.2}, "Zr": {"effective_coordination_number": 4.51, "oxygen_bond_angstrom": 2.048, "share_of_its_oxygens_on_Si": 0.52, "share_of_its_oxygens_on_Hf": 0.43}}, "Si_O_Si_bridges": 39, "oxygens_on_one_Si": 18, "O_O_bonds": 0}, "structure_from_the_learned_potentials": {"cell_angstrom": [10.5, 10.5, 29.0], "elements": "O O O O O O Si Si Si O O O Si O Si Si Si Si O O O O O Si O O O Si O O Si O O O Si O O O Si O O Si O O O O O Si Si O Si O O O O O Si O O Si O Si O Si Si Si O O Si O O O O Hf Hf O Hf Hf O O Hf O O O Hf O O O O O O O Hf O Hf O O O O O Hf Hf O O O Hf Hf Hf O Hf O Hf O O O Hf O Hf O O O O O Hf O O O O O Hf O O Hf O Hf O O O Hf O O Hf Hf O Zr O O O O Zr O O Zr Zr O Zr Na O O O Zr O O Na O", "tags": "110011000000110100011000011101011011011011000001000010111000010101010111122221121222212121222121212221222112111121121212212111122212111111112212111111111111111111111", "positions_angstrom": [[8.789, 4.038, 11.633], [4.235, 7.628, 10.548], [2.245, 6.961, 6.008], [9.739, 0.756, 5.222], [0.827, 1.292, 11.084], [6.863, 9.921, 10.225], [4.377, 3.445, 6.79], [8.325, 4.834, 6.57], [2.793, 5.748, 6.937], [3.972, 4.904, 6.157], [1.731, 2.239, 8.86], [9.006, 8.667, 5.549], [7.742, 0.504, 17.352], [8.781, 8.304, 14.066], [6.05, 4.673, 8.798], [7.688, 0.13, 11.53], [5.438, 9.182, 6.626], [8.047, 7.608, 6.346], [8.058, 1.578, 6.992], [3.536, 5.045, 10.696], [6.96, 6.708, 18.868], [2.16, 9.079, 7.759], [0.265, 2.458, 6.798], [9.608, 6.411, 8.581], [4.755, 3.789, 8.35], [6.952, 3.686, 9.747], [5.17, 3.21, 15.24], [0.342, 10.245, 11.258], [3.973, 8.956, 5.951], [9.437, 2.464, 9.648], [6.451, 1.424, 6.87], [7.504, 1.713, 11.336], [2.277, 5.763, 16.482], [10.213, 9.863, 7.429], [10.049, 5.008, 11.246], [0.722, 3.994, 10.677], [1.187, 9.284, 5.351], [6.044, 6.105, 9.449], [6.271, 3.824, 14.236], [9.506, 5.06, 7.683], [9.441, 6.026, 10.118], [6.524, 6.67, 15.534], [5.422, 9.258, 8.269], [1.712, 4.614, 7.408], [3.032, 2.526, 6.676], [6.487, 8.022, 6.22], [5.645, 2.652, 6.158], [3.187, 6.482, 9.976], [9.346, 2.083, 6.132], [3.34, 6.514, 8.249], [2.411, 8.58, 6.223], [6.914, 4.845, 7.417], [7.062, 10.042, 12.905], [8.411, 7.38, 7.955], [0.563, 9.532, 9.836], [9.226, 10.205, 11.469], [0.54, 2.484, 10.05], [0.404, 7.352, 8.352], [8.251, 6.157, 5.633], [1.647, 2.975, 7.431], [6.047, 0.08, 6.066], [7.319, 8.484, 13.396], [5.942, 1.275, 8.403], [8.143, 2.981, 10.562], [10.173, 9.781, 5.808], [5.501, 0.054, 9.346], [8.738, 3.546, 5.648], [4.349, 0.299, 10.324], [0.667, 8.96, 8.373], [7.948, 6.905, 16.332], [1.145, 9.439, 12.381], [7.074, 7.636, 12.003], [3.1, 1.069, 15.642], [2.032, 4.486, 22.246], [9.029, 4.48, 22.252], [0.28, 0.345, 21.954], [0.286, 7.07, 23.347], [7.402, 8.509, 19.588], [3.017, 9.237, 17.589], [7.283, 5.595, 21.967], [4.636, 1.964, 16.667], [7.283, 0.346, 21.961], [5.535, 5.926, 23.778], [0.265, 3.066, 21.763], [3.782, 1.817, 23.347], [4.151, 6.749, 19.1], [2.03, 0.677, 23.764], [0.043, 1.656, 13.692], [5.529, 3.114, 23.732], [2.001, 9.646, 20.169], [2.041, 8.37, 23.71], [3.799, 8.319, 21.759], [0.277, 1.818, 23.346], [10.47, 4.405, 18.018], [3.79, 7.072, 23.347], [2.166, 3.871, 14.486], [9.036, 8.367, 23.724], [0.711, 1.476, 18.888], [2.036, 5.93, 23.77], [2.024, 3.116, 23.713], [5.536, 9.731, 22.243], [0.242, 8.662, 19.609], [9.032, 0.672, 23.772], [3.785, 0.346, 21.952], [5.54, 8.368, 23.722], [7.215, 3.004, 19.567], [5.39, 5.51, 18.277], [5.535, 4.481, 22.255], [5.419, 4.148, 12.879], [1.73, 0.573, 17.447], [2.117, 3.91, 20.072], [3.992, 2.841, 19.672], [5.527, 0.671, 23.77], [9.795, 4.179, 15.319], [1.634, 7.386, 18.954], [7.28, 1.818, 23.354], [5.528, 9.256, 19.974], [9.031, 9.731, 22.245], [0.82, 8.33, 15.172], [9.038, 5.924, 23.776], [3.79, 3.067, 21.766], [9.282, 7.214, 19.444], [3.787, 5.594, 21.962], [9.288, 2.249, 15.021], [5.641, 1.788, 19.732], [5.504, 4.332, 20.112], [7.263, 4.342, 18.007], [9.023, 3.115, 23.73], [7.278, 3.064, 21.769], [2.034, 9.735, 22.239], [9.006, 9.656, 20.185], [0.282, 5.592, 21.961], [3.627, 8.566, 19.463], [0.858, 2.155, 16.218], [0.324, 3.219, 19.619], [8.98, 4.111, 20.111], [0.329, 9.448, 17.612], [7.815, 9.413, 17.754], [1.017, 4.268, 16.235], [4.409, 3.688, 17.836], [0.28, 8.317, 21.761], [7.288, 7.071, 23.354], [8.799, 5.813, 18.106], [7.289, 8.316, 21.764], [1.396, 7.408, 12.593], [6.248, 0.896, 16.834], [6.276, 7.936, 14.516], [6.822, 5.317, 14.656], [5.295, 6.41, 16.49], [1.993, 1.945, 14.096], [2.886, 6.407, 13.24], [1.794, 6.987, 10.659], [3.484, 4.499, 12.723], [9.505, 8.529, 16.021], [8.175, 1.602, 18.472], [1.793, 7.582, 16.94], [3.74, 2.392, 10.28], [7.569, 2.849, 14.196], [8.795, 0.53, 16.059], [0.006, 5.894, 12.503], [6.104, 7.826, 10.306], [10.249, 6.859, 16.953], [2.976, 2.56, 12.475], [8.931, 5.758, 14.072], [3.337, 1.433, 18.293]]}, "structure_after_r2SCAN": {"cell_angstrom": [10.5, 10.5, 29.0], "elements": "O O O O O O Si Si Si O O O Si O Si Si Si Si O O O O O Si O O O Si O O Si O O O Si O O O Si O O Si O O O O O Si Si O Si O O O O O Si O O Si O Si O Si Si Si O O Si O O O O Hf Hf O Hf Hf O O Hf O O O Hf O O O O O O O Hf O Hf O O O O O Hf Hf O O O Hf Hf Hf O Hf O Hf O O O Hf O Hf O O O O O Hf O O O O O Hf O O Hf O Hf O O O Hf O O Hf Hf O Zr O O O O Zr O O Zr Zr O Zr Na O O O Zr O O Na O", "tags": "110011000000110100011000011101011011011011000001000010111000010101010111122221121222212121222121212221222112111121121212212111122212111111112212111111111111111111111", "positions_angstrom": [[8.807, 4.063, 11.622], [4.172, 7.66, 10.509], [2.245, 6.961, 6.008], [9.739, 0.756, 5.222], [0.827, 1.291, 11.055], [6.84, 9.966, 10.158], [4.377, 3.445, 6.79], [8.325, 4.834, 6.57], [2.793, 5.748, 6.937], [3.972, 4.904, 6.157], [1.731, 2.239, 8.86], [9.006, 8.667, 5.549], [7.464, 0.509, 16.953], [8.645, 8.312, 13.861], [6.05, 4.673, 8.798], [7.672, 0.157, 11.442], [5.438, 9.182, 6.626], [8.047, 7.608, 6.346], [8.058, 1.578, 6.992], [3.422, 5.064, 10.639], [6.686, 6.674, 18.528], [2.16, 9.079, 7.759], [0.265, 2.458, 6.798], [9.608, 6.411, 8.581], [4.755, 3.789, 8.35], [6.981, 3.706, 9.719], [4.796, 3.335, 14.735], [0.31, 10.249, 11.234], [3.973, 8.956, 5.951], [9.46, 2.503, 9.616], [6.451, 1.424, 6.87], [7.52, 1.737, 11.267], [2.065, 5.627, 16.22], [10.213, 9.863, 7.429], [10.077, 5.036, 11.248], [0.736, 4.005, 10.687], [1.187, 9.284, 5.351], [5.991, 6.108, 9.406], [6.082, 3.845, 13.863], [9.506, 5.06, 7.683], [9.445, 6.024, 10.11], [6.309, 6.666, 15.21], [5.422, 9.258, 8.269], [1.712, 4.614, 7.408], [3.032, 2.526, 6.676], [6.487, 8.022, 6.22], [5.645, 2.652, 6.158], [3.08, 6.524, 9.991], [9.346, 2.083, 6.132], [3.34, 6.514, 8.249], [2.411, 8.58, 6.223], [6.914, 4.845, 7.417], [6.978, 10.103, 12.792], [8.411, 7.38, 7.955], [0.567, 9.546, 9.821], [9.191, 10.175, 11.377], [0.555, 2.507, 10.044], [0.404, 7.352, 8.352], [8.251, 6.157, 5.633], [1.647, 2.975, 7.431], [6.047, 0.08, 6.066], [7.19, 8.53, 13.207], [5.942, 1.275, 8.403], [8.172, 3.018, 10.539], [10.173, 9.781, 5.808], [5.472, 0.073, 9.341], [8.738, 3.546, 5.648], [4.291, 0.305, 10.28], [0.667, 8.96, 8.373], [7.721, 6.876, 16.037], [1.132, 9.539, 12.398], [7.03, 7.683, 11.825], [2.854, 1.045, 15.216], [1.741, 4.548, 21.818], [8.738, 4.542, 21.824], [-0.011, 0.407, 21.526], [-0.006, 7.132, 22.919], [7.126, 8.5, 19.189], [2.757, 9.211, 17.193], [6.992, 5.657, 21.539], [4.368, 2.014, 16.198], [6.992, 0.408, 21.533], [5.243, 5.988, 23.35], [-0.027, 3.128, 21.335], [3.49, 1.879, 22.919], [3.846, 6.794, 18.614], [1.739, 0.739, 23.336], [-0.255, 1.668, 13.321], [5.238, 3.176, 23.303], [1.718, 9.719, 19.73], [1.749, 8.432, 23.282], [3.508, 8.381, 21.33], [-0.015, 1.88, 22.918], [10.201, 4.331, 17.621], [3.499, 7.134, 22.918], [1.893, 3.768, 14.131], [8.745, 8.429, 23.296], [0.48, 1.462, 18.471], [1.745, 5.992, 23.342], [1.732, 3.178, 23.285], [5.244, 9.793, 21.814], [-0.037, 8.704, 19.222], [8.741, 0.734, 23.344], [3.493, 0.408, 21.524], [5.249, 8.43, 23.294], [6.917, 3.01, 19.165], [5.119, 5.526, 17.881], [5.244, 4.543, 21.826], [5.386, 4.143, 12.427], [1.507, 0.538, 17.046], [1.823, 3.902, 19.623], [3.702, 2.861, 19.242], [5.235, 0.733, 23.341], [9.581, 4.16, 14.969], [1.363, 7.399, 18.65], [6.988, 1.88, 22.926], [5.255, 9.281, 19.554], [8.74, 9.793, 21.816], [0.699, 8.063, 14.8], [8.747, 5.986, 23.348], [3.498, 3.129, 21.337], [8.992, 7.249, 19.086], [3.496, 5.656, 21.534], [9.068, 2.224, 14.71], [5.346, 1.814, 19.362], [5.201, 4.357, 19.685], [6.982, 4.328, 17.592], [8.731, 3.177, 23.301], [6.986, 3.126, 21.34], [1.742, 9.798, 21.81], [8.716, 9.697, 19.754], [-0.01, 5.654, 21.533], [3.361, 8.597, 19.084], [0.585, 2.067, 15.825], [0.042, 3.182, 19.219], [8.686, 4.209, 19.66], [0.082, 9.419, 17.188], [7.523, 9.405, 17.337], [0.796, 4.16, 15.867], [4.168, 3.691, 17.402], [-0.012, 8.379, 21.333], [6.996, 7.134, 22.925], [8.557, 5.737, 17.839], [6.998, 8.378, 21.335], [1.351, 7.453, 12.754], [5.986, 0.956, 16.41], [6.094, 7.986, 14.264], [6.623, 5.337, 14.312], [5.034, 6.403, 16.095], [1.752, 1.835, 13.638], [2.862, 6.379, 13.209], [1.72, 7.05, 10.687], [3.412, 4.461, 12.634], [9.259, 8.447, 15.8], [7.883, 1.589, 18.1], [1.608, 7.451, 16.645], [3.862, 2.464, 10.195], [7.307, 2.812, 13.974], [8.548, 0.513, 15.708], [-0.006, 5.919, 12.508], [6.009, 7.858, 10.168], [10.032, 6.812, 16.677], [2.935, 2.536, 12.226], [8.746, 5.809, 13.842], [3.104, 1.465, 17.824]]}, "run_times": ["melt and quench of 2 cells with the learned potential PET-MAD, 64 runs (165 atoms): 2,110 to 6,546 s each on 4 vCPUs (AMD EPYC, Intel Xeon).", "r²SCAN relaxation, 128 runs (165 atoms): 109 to 1,124 s each on 16 vCPUs (AMD EPYC, Intel Xeon).", "HSE06 single point, 4 runs (165 atoms): 453 to 757 s each on 16 vCPUs (AMD EPYC)."]}